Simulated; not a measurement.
{"formula": "BaAg2BiAs", "space_group": "P4/nmm", "property": "Bader charges", "method": {"name": "r²SCAN+rVV10, with Bader's analysis of the density", "program": "our DFT code", "known_error": "In our tests on over 100 crystals, our DFT code's and VASP's mean charges of an element differed by 0.01 e in the median, and by about 0.3 e at most, in perchlorates, where our DFT code's match a calculation with all the electrons."}, "notes": ["Sites are numbered by element in the order of the structure's list, and are given only where an element's atoms differ by 0.05 e or more.", "A Bader charge is not an oxidation state: in a salt it's usually smaller, and in an alloy it also counts how the atoms share the space.", "Our own script averages the atoms' charges, and gives any maximum of the density on a bond between two like atoms of a non-metal or metalloid to those atoms.", "Electrons between the atoms, as in an electride, count as an atom's unless the density has a maximum there.", "The values leave out spin–orbit coupling."], "values": {"mean_charges_e": {"Ba": 1.33, "Ag": -0.14, "Bi": -0.2, "As": -0.84}, "charges_of_unlike_sites_e": {"Ag1": -0.02, "Ag2": -0.27}, "mean_basin_volumes_Å3": {"Ba": 27.3, "Ag": 22.0, "Bi": 31.6, "As": 26.0}}, "structure": {"origin_choice": 2, "cell": {"a": 4.702, "c": 11.658}, "sites": [["Ba", "2c", 0.25, 0.25, 0.2197], ["Ag", "2a", 0.75, 0.25, 0], ["Ag", "2c", 0.25, 0.25, 0.6577], ["Bi", "2b", 0.75, 0.25, 0.5], ["As", "2c", 0.25, 0.25, 0.8763]], "relaxed_in": "r²SCAN+rVV10", "starting_structure": "a calculated one from the Open Quantum Materials Database"}, "ground_state": {"method": "r²SCAN+rVV10", "program": "our DFT code", "energy_above_hull_meV_per_atom": 20, "magnetic_order": "none"}, "run_times": {"this_property": ["Our DFT code, r²SCAN+rVV10 single point with Bader charges (10 atoms, 384 k-points): 35 s on 4 vCPUs (AMD EPYC)."]}}